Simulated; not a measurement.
{"formula": "C12H15ClN4O3", "space_group": "P-1", "property": "relaxed structure and formation energy", "method": {"name": "r²SCAN+rVV10", "program": "dft", "known_error": "On molecular and organic crystals with hydrogen in our tests, none with a Hubbard U, it put 14 formation energies 0.1 eV per atom below their measured enthalpies, and made volumes 5% too small, on average. Its competing phases and elements may have used any of our builds. Put on one zero, their energies agreed within 0.13 meV per atom in nine of ten, but about one magnetic run in fifty ended in another state."}, "notes": ["The hull is built from a list of measured and predicted phases of these elements, in the same method. Most of those were relaxed by a learned potential and then loosely by DFT, which in a few left the potential's cell as it was.", "The formation energy leaves out zero-point energy, which matters with so much hydrogen, and in our tests those of compounds rich in N–H bonds lay 0.06 to 0.19 eV per atom below their measured enthalpies.", "The cohesive energy is relative to free atoms, and not to free molecules.", "An organic compound can lie far above the hull and still keep, since its bonds change only over high barriers.", "The groups are judged by their atoms' distances, and leave out bonds to metals.", "A label such as C1 counts that element's sites, in the structure's order.", "The formation energy is relative to graphite, H₂ molecules, O₂ molecules, N₂ molecules and Cl₂ molecules.", "Our list of phases has no other structure of this formula, so none was compared."], "caution": "Some of these results are doubtful; see the notes after them.", "values": {"formation_energy_eV_per_atom": -0.28, "energy_above_hull_meV_per_atom": 206, "cohesive_energy_eV_per_atom": 4.75, "band_gap_eV": 1.98, "gap_is_direct": true, "least_direct_gap_eV": 1.98, "density_g_per_cm3": 1.53, "volume_Å3_per_atom": 9.26, "magnetic_order": "none", "covalent_groups_of_non_metals_per_formula_unit": {"CH4O": 1, "C11H11N4O2": 1}, "dimensions_of_bonding": 0, "is_polar": false, "nearest_neighbours_Å": {"H–O": 0.98, "H–N": 1.02, "C–H": 1.08, "C–O": 1.25, "C–N": 1.29, "C–C": 1.37, "H–Cl": 1.97}, "neighbours": {"C1": "3 H (2 at 1.09 and 1 at 1.10 Å) and 1 O at 1.42 Å", "C2, C4, C6, C10 and C11": "1 H at 1.08 to 1.09 Å and 2 C at 1.37 to 1.42 Å (C–C–C 120 to 121°)", "C3": "1 O at 1.34 Å and 2 C at 1.39 and 1.42 Å", "C5 and C8": "1 N at 1.35 to 1.37 Å and 2 C at 1.41 to 1.44 Å", "C7": "3 C (1 at 1.41 and 2 at 1.42 Å)", "C9": "1 H at 1.09 Å, 1 N at 1.29 Å and 1 C at 1.44 Å (N–C–C 118°)", "C12": "1 O at 1.25 Å and 2 N at 1.33 and 1.38 Å", "H1": "1 O at 1.00 Å, facing 1 Cl at 1.97 Å (O–H···Cl 173°)", "H2, H3, H4, H5, H7, H8, H9, H11 and H12": "1 C at 1.08 to 1.10 Å", "H6": "1 N at 1.04 Å, facing 1 Cl at 2.16 Å (N–H···Cl 165°)", "H10": "1 N at 1.04 Å, facing 1 O at 1.67 Å (N–H···O 173°)", "H13": "1 O at 0.98 Å, facing 1 O at 1.67 Å (O–H···O 170°)", "H14": "1 N at 1.02 Å, facing 1 Cl at 2.30 Å (N–H···Cl 152°)", "H15": "1 N at 1.02 Å, facing 1 O at 1.86 Å (N–H···O 170°)", "O1 and O2": "1 H at 0.98 to 1.00 Å and 1 C at 1.34 to 1.42 Å", "O3": "1 C at 1.25 Å", "N1": "1 H at 1.04 Å and 2 C at 1.35 and 1.37 Å (C–N–C 123°)", "N2": "1 C at 1.29 Å and 1 N at 1.33 Å (C–N–N 116°)", "N3": "1 H at 1.04 Å, 1 N at 1.33 Å and 1 C at 1.38 Å (N–N–C 121°)", "N4": "2 H at 1.02 Å (120° apart) and 1 C at 1.33 Å", "Cl": "1 H at 1.97 Å"}, "lowest_mixture_of_other_formulas": [{"formula": "NH4CH2O2N", "space_group": "Ibam", "share_of_atoms": 0.314, "formation_energy_eV_per_atom": -0.731, "structure_is_from": "the Materials Project"}, {"formula": "C", "share_of_atoms": 0.314}, {"formula": "NH3·H2O", "space_group": "Pbca", "share_of_atoms": 0.2, "formation_energy_eV_per_atom": -0.675}, {"formula": "NH4Cl", "space_group": "P-43m", "share_of_atoms": 0.171, "formation_energy_eV_per_atom": -0.706, "structure_is_from": "the Materials Project"}], "energy_above_that_mixture_meV_per_atom": 206}, "structure": {"cell": {"a": 6.461, "b": 8.145, "c": 12.854, "alpha": 93.67, "beta": 91.39, "gamma": 106}, "sites": [["C", "2i", 0.0753, 0.2395, 0.0417], ["C", "2i", 0.1736, 0.3031, 0.745], ["C", "2i", 0.1796, 0.2956, 0.6372], ["C", "2i", 0.2143, 0.4607, 0.8038], ["C", "2i", 0.2298, 0.4513, 0.5877], ["C", "2i", 0.26, 0.6126, 0.7561], ["C", "2i", 0.2691, 0.6105, 0.6468], ["C", "2i", 0.2788, 0.5906, 0.4289], ["C", "2i", 0.2841, 0.5692, 0.3171], ["C", "2i", 0.3167, 0.7514, 0.4851], ["C", "2i", 0.3127, 0.7605, 0.5916], ["C", "2i", 0.4006, 0.8157, 0.1016], ["H", "2i", 0.0539, 0.0521, 0.6111], ["H", "2i", 0.0561, 0.7008, 0.956], ["H", "2i", 0.0581, 0.1525, 0.1044], ["H", "2i", 0.0645, 0.1665, 0.9662], ["H", "2i", 0.1356, 0.1836, 0.7827], ["H", "2i", 0.2058, 0.33, 0.4389], ["H", "2i", 0.2115, 0.4624, 0.8882], ["H", "2i", 0.2537, 0.4398, 0.2802], ["H", "2i", 0.2876, 0.7343, 0.8009], ["H", "2i", 0.3169, 0.5576, 0.1259], ["H", "2i", 0.3457, 0.8643, 0.4416], ["H", "2i", 0.3408, 0.8833, 0.6355], ["H", "2i", 0.3914, 0.3262, 0.0325], ["H", "2i", 0.3482, 0.9927, 0.2121], ["H", "2i", 0.4565, 0.0668, 0.0934], ["O", "2i", 0.143, 0.1515, 0.5751], ["O", "2i", 0.2726, 0.3722, 0.0545], ["O", "2i", 0.4403, 0.7842, 0.0089], ["N", "2i", 0.2367, 0.4482, 0.4814], ["N", "2i", 0.3286, 0.7049, 0.2655], ["N", "2i", 0.3388, 0.6793, 0.163], ["N", "2i", 0.415, 0.972, 0.1433], ["Cl", "2i", 0.1486, 0.1258, 0.3164]], "relaxed_in": "r²SCAN+rVV10", "before_relaxation": {"source": "a measured one from the Crystallography Open Database", "space_group": "P-1", "cell": {"a": 6.625, "b": 8.08, "c": 12.955, "alpha": 92.16, "beta": 91.99, "gamma": 103.48}, "sites": [["C", "2i", 0.0756, 0.2346, 0.0456], ["C", "2i", 0.1743, 0.2996, 0.7414], ["C", "2i", 0.1803, 0.2904, 0.6365], ["C", "2i", 0.2176, 0.4556, 0.7977], ["C", "2i", 0.2287, 0.4423, 0.5838], ["C", "2i", 0.2635, 0.604, 0.7477], ["C", "2i", 0.2704, 0.6021, 0.639], ["C", "2i", 0.2753, 0.5793, 0.4231], ["C", "2i", 0.2791, 0.5585, 0.3129], ["C", "2i", 0.3134, 0.7404, 0.4763], ["C", "2i", 0.3126, 0.7512, 0.5809], ["C", "2i", 0.4004, 0.8093, 0.0989], ["H", "2i", 0.0402, 0.0747, 0.5985], ["H", "2i", 0.0399, 0.711, 0.9671], ["H", "2i", 0.0524, 0.1697, 0.1082], ["H", "2i", 0.0843, 0.1575, 0.9865], ["H", "2i", 0.1397, 0.1971, 0.7773], ["H", "2i", 0.204, 0.337, 0.44], ["H", "2i", 0.215, 0.4581, 0.871], ["H", "2i", 0.2485, 0.4486, 0.2792], ["H", "2i", 0.2912, 0.7098, 0.7863], ["H", "2i", 0.315, 0.569, 0.129], ["H", "2i", 0.3396, 0.8412, 0.4386], ["H", "2i", 0.3407, 0.8601, 0.616], ["H", "2i", 0.3599, 0.3187, 0.0393], ["H", "2i", 0.37, 0.982, 0.209], ["H", "2i", 0.47, 0.057, 0.094], ["O", "2i", 0.1424, 0.1448, 0.5767], ["O", "2i", 0.261, 0.3593, 0.0585], ["O", "2i", 0.4366, 0.781, 0.0075], ["N", "2i", 0.2346, 0.4384, 0.4775], ["N", "2i", 0.3255, 0.6947, 0.2613], ["N", "2i", 0.3331, 0.6715, 0.1588], ["N", "2i", 0.422, 0.9637, 0.1424], ["Cl", "2i", 0.1654, 0.1201, 0.3213]]}}, "measured": ["Measured at 198 K: a = 6.625 Å, b = 8.080 Å, c = 12.955 Å, α = 92.16°, β = 91.99° and γ = 103.48° (Albrecht et al., Dalton Transactions, 2005; COD 7008778). The relaxed volume is 3.7% smaller. In the measured cell, the relaxed fractional coordinates put every atom but H within 0.16 Å of its measured place, and every H within 0.31 Å. A measured place of H is often rough, above all where it was found with X-rays, which hardly see H and put it too near the atom that it is bonded to."], "notes_on_the_results": {"notes": ["DFT reaches this structure both by itself and after a learned potential has taken the relaxation's first steps. No distortion of lower symmetry was looked for, except any that an order of spins or orbitals brings, so the crystal may be unstable against one.", "The strongest bonds, judged by their lengths, form separate C₁₁H₁₁O₂N₄ and CH₄O groups and single Cl atoms, and the shortest contact between those is H–O at 1.67 Å. Between atoms other than H it is O–O at 2.64 Å.", "No moments survive from a start with parallel spins.", "The band gap is direct, at the zone-boundary point k = (0, 0.5, 0). The conduction bands are as low at the zone-boundary point k = (0, 0, 0.5), to within 0.01 eV. Here k is in the reciprocal axes of the conventional cell.", "In our tests on crystals of molecules, so narrow a gap in r²SCAN+rVV10 was typically 25 to 40% narrower than HSE06's, which may itself be too narrow."]}, "run_times": {"relaxation_and_ground_state": ["The learned potential PET-MAD, first guess at the structure, which DFT may not use (70 atoms): 37 s on 4 vCPUs (Intel Xeon).", "r²SCAN+rVV10 single point, 2 runs (70 atoms, 18 k-points, spin-polarised): 9 to 12 s each on 16 vCPUs (AMD EPYC).", "r²SCAN+rVV10 relaxation, 4 runs (70 atoms): from 24 s (12 k-points, 11 steps) to 55 s (18 k-points, 18 steps) on 16 vCPUs, summing to 2.4 min.", "r²SCAN+rVV10 single point with band energies, 2 runs (70 atoms, 18 k-points): 21 s (bands at 46 k-points) and 27 s (bands at 88 k-points) on 16 vCPUs.", "Together these used 58 vCPU-minutes."]}}